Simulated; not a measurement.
{"formula": "SrCa2Au3", "space_group": "Cmmm", "property": "Bader charges", "method": {"name": "r²SCAN, with Bader's analysis of the density", "program": "our DFT code", "known_error": "In our tests on over 100 crystals, our DFT code's and VASP's mean charges of an element differed by 0.01 e in the median, and by about 0.3 e at most, in perchlorates, where our DFT code's match a calculation with all the electrons."}, "notes": ["A Bader charge is not an oxidation state: in a salt it's usually smaller, and in an alloy it also counts how the atoms share the space.", "Our own script averages the atoms' charges, and gives any maximum of the density on a bond between two like atoms of a non-metal or metalloid to those atoms.", "Electrons between the atoms, as in an electride, count as an atom's unless the density has a maximum there.", "The values leave out spin–orbit coupling."], "values": {"mean_charges_e": {"Sr": 1.34, "Ca": 1.39, "Au": -1.38}, "mean_basin_volumes_Å3": {"Sr": 18.6, "Ca": 14.1, "Au": 34.0}}, "structure": {"cell": {"a": 5.199, "b": 15.548, "c": 3.68}, "sites": [["Sr", "2a", 0, 0, 0], ["Ca", "4i", 0, 0.3326, 0], ["Au", "2c", 0.5, 0, 0.5], ["Au", "4j", 0, 0.175, 0.5]], "relaxed_in": "r²SCAN", "starting_structure": "a calculated one from the Alexandria database"}, "ground_state": {"method": "r²SCAN", "program": "our DFT code", "energy_above_hull_meV_per_atom": 56, "magnetic_order": "none"}, "run_times": {"this_property": ["Our DFT code, r²SCAN single point with Bader charges (6 atoms, 560 k-points): 34 s on 4 vCPUs (Intel Xeon)."]}}